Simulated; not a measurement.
{"formula": "Ca2Pd5Zn4", "space_group": "Fmmm", "property": "plasma frequency and Fermi velocity", "method": {"name": "r²SCAN", "program": "The DFT code and BoltzTraP2 26.3.1", "known_error": "In our tests on 28 metals, its plasma frequencies missed the measured ones by 13% in the median and were mostly too high, most of all in the magnets Fe and FeSn, at 1.7 and 2.6 times the measured."}, "notes": ["BoltzTraP2 interpolated the bands from 1197 irreducible k-points. The sums over the Fermi surface are at 300 K, without spin–orbit coupling. The plasma frequency is Drude's, unscreened. All electrons are taken to have one mean free path λ, which isn't calculated. Correlations that make electrons heavier are left out."], "values": {"plasma_frequency_eV": 4.5, "rms_fermi_velocity_1e5_m_per_s": 6.33, "resistivity_times_mean_free_path_1e-16_ohm_m2": 17.1, "lowest_plasma_frequency_eV": 3.42, "highest_plasma_frequency_eV": 6.05, "resistivity_times_mean_free_path_along_best_axis_1e-16_ohm_m2": 10.8, "resistivity_times_mean_free_path_along_worst_axis_1e-16_ohm_m2": 24.6}, "structure": {"cell": {"a": 5.677, "b": 9.472, "c": 15.223}, "sites": [["Ca", "8i", 0, 0, 0.3701], ["Pd", "4a", 0, 0, 0], ["Pd", "8e", 0.25, 0.25, 0], ["Pd", "8f", 0.25, 0.25, 0.25], ["Zn", "16m", 0, 0.1585, 0.1295]], "relaxed_in": "r²SCAN", "starting_structure": "a calculated one from the Alexandria database"}, "ground_state": {"method": "r²SCAN", "program": "dft", "energy_above_hull_meV_per_atom": 65, "magnetic_order": "none"}, "notes_on_the_results": {"notes": ["The plasma frequency is 6.05 eV along c, 3.52 along a and 3.42 along b, with a root mean square of 4.50. On their own k-mesh, these sums have 0.36 states per eV and atom at the Fermi level.", "The resistivity times λ is 10.8 × 10⁻¹⁶ Ω m² along c, 23.4 along b and 24.6 along a, with a harmonic mean of 17.1."]}, "run_times": {"this_property": ["r²SCAN single point with band energies, 7 runs (11 atoms, 245 k-points): from 11 s (bands at 77 k-points) to 44 s (bands at 1,197 k-points) on 16 vCPUs, summing to 2.6 min.", "BoltzTraP2, band interpolation and Boltzmann transport, 4 runs (11 atoms, 5 bands): from 6 s (180 irreducible k-points) to 10 s (1,197 irreducible k-points) on 4 vCPUs (Intel Xeon), summing to 29 s.", "Together these used 43 vCPU-minutes."]}}